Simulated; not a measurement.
{"series": "Competing phases: rutile TiO₂ with n times 2 B for Ti and 1 O vacancy, in the lowest arrangement found, stress-free", "what_changes": "the share", "about": "These values are gathered from the members' own records, and the series may have further members that aren't given here. A pair of members is compared in the methods that have both. The methods disagree on it if two put it in opposite orders, each by more than any stated margin, and it's otherwise too close to tell if one is within that margin. Signs are counted likewise. A percentage is null where the mean size is within the margin. Agreement between methods doesn't show that they're right.", "quantities": [{"quantity": "the anatase phase's energy over the rutile one's, in meV per formula unit", "methods_and_checks": [{"for": ["n = 0"], "about": "DFT in VASP at 0 K, in small ordered cells, from structures that the learned potential PET-MAD proposed. Each functional has its own relaxations, but for HSE06, which is on the r²SCAN+rVV10 structures. Of the checks against measurements that bear on such cells, r²SCAN+rVV10 passed none and missed 1, as the members' records say. Every method here puts undoped anatase, brookite and α-PbO₂-type TiO₂ below rutile, though all three are measured to lie above it."}, {"for": ["n = 1 in 16 formula units, Ti₁₄B₂O₃₁", "n = 1 in 12 formula units, Ti₁₀B₂O₂₃", "n = 1 in 8 formula units, Ti₆B₂O₁₅"], "about": "DFT in VASP at 0 K, in small ordered cells, from structures that the learned potential PET-MAD proposed. Each functional has its own relaxations, but for HSE06, which is on the r²SCAN+rVV10 structures. Of the checks against measurements that bear on such cells, r²SCAN+rVV10 passed none and missed 1, as the members' records say. A doped cell is one arrangement in one shape of cell, either of which can decide the sign of a change. Every method here puts undoped anatase, brookite and α-PbO₂-type TiO₂ below rutile, though all three are measured to lie above it."}], "members": [{"member": "n = 0", "r²SCAN+rVV10": -4.3, "PBEsol": -62.8, "LDA": -34.6, "HSE06": -91.3}, {"member": "n = 1 in 16 formula units, Ti₁₄B₂O₃₁", "r²SCAN+rVV10": 39.1, "PBEsol": -20.4, "LDA": 18.0, "HSE06": -56.0}, {"member": "n = 1 in 12 formula units, Ti₁₀B₂O₂₃", "note": "As the cell repeats, its added B atoms form endless rows of sites under 4.7 Å apart. The rutile cell is partly rebuilt, since its framework has 1 bond that the ideal phase lacks. ", "r²SCAN+rVV10": 15.7, "PBEsol": -21.4, "LDA": 18.8, "HSE06": -69.7}, {"member": "n = 1 in 8 formula units, Ti₆B₂O₁₅", "note": "From one start PBEsol relaxed the rutile cell into another structure, 25 meV per formula unit lower. From some starts the learned potential relaxed the anatase cell into another structure, which it put about 23 meV per formula unit lower, so that cell is probably only metastable.", "r²SCAN+rVV10": -48.3, "PBEsol": -76.8, "LDA": -58.1, "HSE06": -102.1}], "agreement": {"margin": 1.5, "all methods": {"on_each_member's_sign": {"agree": 2, "disagree": 2}, "on_each_pair's_order": {"agree": 5, "disagree": 0, "too_close_to_tell": 1}}, "PBEsol against r²SCAN+rVV10": {"on_each_member's_sign": {"agree": 2, "disagree": 2}, "on_each_pair's_order": {"agree": 5, "disagree": 0, "too_close_to_tell": 1}, "mean_difference": -45.9, "mean_absolute_difference_as_percent_of_the_mean_size": 170.9, "mean_absolute_difference_in_changes_between_members_as_percent_of_their_mean_size": 40.5}, "LDA against r²SCAN+rVV10": {"on_each_member's_sign": {"agree": 4, "disagree": 0}, "on_each_pair's_order": {"agree": 5, "disagree": 0, "too_close_to_tell": 1}, "mean_difference": -14.5, "mean_absolute_difference_as_percent_of_the_mean_size": 59.9, "mean_absolute_difference_in_changes_between_members_as_percent_of_their_mean_size": 39.5}, "HSE06 against r²SCAN+rVV10": {"on_each_member's_sign": {"agree": 2, "disagree": 2}, "on_each_pair's_order": {"agree": 6, "disagree": 0}, "mean_difference": -80.3, "mean_absolute_difference_as_percent_of_the_mean_size": 299.2, "mean_absolute_difference_in_changes_between_members_as_percent_of_their_mean_size": 44.5}}}, {"quantity": "the brookite phase's energy over the rutile one's, in meV per formula unit", "methods_and_checks": [{"for": ["n = 0"], "about": "DFT in VASP at 0 K, in small ordered cells, from structures that the learned potential PET-MAD proposed. Each functional has its own relaxations, but for HSE06, which is on the r²SCAN+rVV10 structures. Of the checks against measurements that bear on such cells, r²SCAN+rVV10 passed none and missed 1, as the members' records say. Every method here puts undoped anatase, brookite and α-PbO₂-type TiO₂ below rutile, though all three are measured to lie above it."}, {"for": ["n = 1 in 16 formula units, Ti₁₄B₂O₃₁", "n = 1 in 8 formula units, Ti₆B₂O₁₅"], "about": "DFT in VASP at 0 K, in small ordered cells, from structures that the learned potential PET-MAD proposed. Each functional has its own relaxations, but for HSE06, which is on the r²SCAN+rVV10 structures. Of the checks against measurements that bear on such cells, r²SCAN+rVV10 passed none and missed 1, as the members' records say. A doped cell is one arrangement in one shape of cell, either of which can decide the sign of a change. Every method here puts undoped anatase, brookite and α-PbO₂-type TiO₂ below rutile, though all three are measured to lie above it."}], "members": [{"member": "n = 0", "r²SCAN+rVV10": -15.7, "PBEsol": -41.3, "LDA": -31.4, "HSE06": -40.8}, {"member": "n = 1 in 16 formula units, Ti₁₄B₂O₃₁", "r²SCAN+rVV10": 2.5, "PBEsol": -21.3, "LDA": -7.2, "HSE06": -29.0}, {"member": "n = 1 in 8 formula units, Ti₆B₂O₁₅", "note": "From one start PBEsol relaxed the rutile cell into another structure, 25 meV per formula unit lower. The brookite cell may be better seen as another phase, since in r²SCAN+rVV10 1 of its Ti's octahedra has twisted into a trigonal prism. The brookite cell is partly rebuilt, since its framework has 2 bonds that the ideal phase lacks.", "r²SCAN+rVV10": -60.2, "PBEsol": -104.5, "LDA": -125.2, "HSE06": -76.9}], "agreement": {"margin": 1.5, "all methods": {"on_each_member's_sign": {"agree": 2, "disagree": 1}, "on_each_pair's_order": {"agree": 3, "disagree": 0}}, "PBEsol against r²SCAN+rVV10": {"on_each_member's_sign": {"agree": 2, "disagree": 1}, "on_each_pair's_order": {"agree": 3, "disagree": 0}, "mean_difference": -31.2, "mean_absolute_difference_as_percent_of_the_mean_size": 119.5, "mean_absolute_difference_in_changes_between_members_as_percent_of_their_mean_size": 32.7}, "LDA against r²SCAN+rVV10": {"on_each_member's_sign": {"agree": 2, "disagree": 1}, "on_each_pair's_order": {"agree": 3, "disagree": 0}, "mean_difference": -30.1, "mean_absolute_difference_as_percent_of_the_mean_size": 115.3, "mean_absolute_difference_in_changes_between_members_as_percent_of_their_mean_size": 88.2}, "HSE06 against r²SCAN+rVV10": {"on_each_member's_sign": {"agree": 2, "disagree": 1}, "on_each_pair's_order": {"agree": 3, "disagree": 0}, "mean_difference": -24.4, "mean_absolute_difference_as_percent_of_the_mean_size": 93.5, "mean_absolute_difference_in_changes_between_members_as_percent_of_their_mean_size": 23.6}}}, {"quantity": "the α-PbO₂-type phase's energy over the rutile one's, in meV per formula unit", "methods_and_checks": [{"for": ["n = 0"], "about": "DFT in VASP at 0 K, in small ordered cells, from structures that the learned potential PET-MAD proposed. Each functional has its own relaxations, but for HSE06, which is on the r²SCAN+rVV10 structures. Of the checks against measurements that bear on such cells, r²SCAN+rVV10 passed none and missed 1, as the members' records say. Every method here puts undoped anatase, brookite and α-PbO₂-type TiO₂ below rutile, though all three are measured to lie above it."}, {"for": ["n = 1 in 16 formula units, Ti₁₄B₂O₃₁", "n = 1 in 12 formula units, Ti₁₀B₂O₂₃", "n = 1 in 8 formula units, Ti₆B₂O₁₅"], "about": "DFT in VASP at 0 K, in small ordered cells, from structures that the learned potential PET-MAD proposed. Each functional has its own relaxations, but for HSE06, which is on the r²SCAN+rVV10 structures. Of the checks against measurements that bear on such cells, r²SCAN+rVV10 passed none and missed 1, as the members' records say. A doped cell is one arrangement in one shape of cell, either of which can decide the sign of a change. Every method here puts undoped anatase, brookite and α-PbO₂-type TiO₂ below rutile, though all three are measured to lie above it."}], "members": [{"member": "n = 0", "r²SCAN+rVV10": -26.6, "PBEsol": -22.4, "LDA": -28.5, "HSE06": -6.2}, {"member": "n = 1 in 16 formula units, Ti₁₄B₂O₃₁", "r²SCAN+rVV10": 9.1, "PBEsol": 12.9, "LDA": 7.4, "HSE06": 25.3}, {"member": "n = 1 in 12 formula units, Ti₁₀B₂O₂₃", "note": "As the cell repeats, its added B atoms form endless rows of sites under 4.7 Å apart. The rutile cell is partly rebuilt, since its framework has 1 bond that the ideal phase lacks. ", "r²SCAN+rVV10": -3.4, "PBEsol": 15.9, "LDA": 14.7, "HSE06": 13.0}, {"member": "n = 1 in 8 formula units, Ti₆B₂O₁₅", "note": "From one start PBEsol relaxed the rutile cell into another structure, 25 meV per formula unit lower. From some starts the learned potential relaxed the α-PbO₂-type cell into another structure, which it put about 40 meV per formula unit lower, so that cell is probably only metastable. The α-PbO₂-type cell is partly rebuilt, since its framework has 2 bonds that the ideal phase lacks.", "r²SCAN+rVV10": -54.2, "PBEsol": -59.2, "LDA": -79.5, "HSE06": -39.7}], "agreement": {"margin": 1.5, "all methods": {"on_each_member's_sign": {"agree": 3, "disagree": 1}, "on_each_pair's_order": {"agree": 5, "disagree": 1}}, "PBEsol against r²SCAN+rVV10": {"on_each_member's_sign": {"agree": 3, "disagree": 1}, "on_each_pair's_order": {"agree": 5, "disagree": 1}, "mean_difference": 5.58, "mean_absolute_difference_as_percent_of_the_mean_size": 34.6, "mean_absolute_difference_in_changes_between_members_as_percent_of_their_mean_size": 34.4}, "LDA against r²SCAN+rVV10": {"on_each_member's_sign": {"agree": 3, "disagree": 1}, "on_each_pair's_order": {"agree": 5, "disagree": 1}, "mean_difference": -2.7, "mean_absolute_difference_as_percent_of_the_mean_size": 50.4, "mean_absolute_difference_in_changes_between_members_as_percent_of_their_mean_size": 61.2}, "HSE06 against r²SCAN+rVV10": {"on_each_member's_sign": {"agree": 3, "disagree": 1}, "on_each_pair's_order": {"agree": 6, "disagree": 0}, "mean_difference": 16.9, "mean_absolute_difference_as_percent_of_the_mean_size": 72.3, "mean_absolute_difference_in_changes_between_members_as_percent_of_their_mean_size": 8.4}}}]}